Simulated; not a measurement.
{"formula": "ScHf3Mn8", "space_group": "Cm", "property": "electric field gradients and quadrupole couplings", "method": {"name": "r²SCAN", "program": "dft", "known_error": "In our tests on 74 crystals, none a known magnet or with a U, 83 quadrupole couplings lay typically 10% from the measured ones, but small ones can be far off, and in four salts with nearly degenerate d orbitals Fe's Mössbauer splittings were mostly 1.6 to 3 times too large."}, "notes": ["The gradients are for atoms at rest. Vzz is the tensor's principal value of largest size. A coupling is the size of eQVzz/h, for the isotope's tabulated quadrupole moment Q (Stone, IAEA, INDC(NDS)-0833, 2021). A site's number counts its element's sites in the structure's order.", "Spin–orbit coupling is left out, which can move the gradients at and beside Hf. In our tests it moved some heavy elements' by next to nothing, and Bi's in Bi₂Se₃ by over half.", "The gradients are those of the magnetic state, whose order, uneven filling of the orbitals or slight distortion can give a site a gradient or an asymmetry that the structure's symmetry forbids. Where it makes a site's atoms differ, the largest is given. An NQR line leaves out the hyperfine field of that order, which would split it.", "The remaining notes are on the crystal's structure and ground state.", "r²SCAN can give a metal moments that are too large, or that the real one lacks, and can choose the wrong order.", "r²SCAN's large moments on Mn made several metals' volumes over 5% too large in our tests."], "caution": "Some of these results are doubtful; see the notes after them.", "structure": {"cell": {"a": 8.781, "b": 5.214, "c": 8.935, "beta": 109.5}, "sites": [["Sc", "2a", 0, 0, 0], ["Hf", "2a", 0.1221, 0, 0.3795], ["Hf", "2a", 0.4945, 0, 0.4994], ["Hf", "2a", 0.617, 0, 0.8738], ["Mn", "2a", 0.0428, 0, 0.6881], ["Mn", "2a", 0.3085, 0, 0.9381], ["Mn", "2a", 0.5759, 0, 0.1878], ["Mn", "2a", 0.8071, 0, 0.4375], ["Mn", "4b", 0.2938, 0.2497, 0.6895], ["Mn", "4b", 0.3259, 0.2509, 0.1864]], "relaxed_in": "r²SCAN", "starting_structure": "a calculated one from the Alexandria database"}, "values": {"sites": {"Sc": {"Vzz_1e21_V_per_m2": -1.42, "asymmetry": 0.07, "Vzz_axis": "at 26° to its shortest bond (to Mn)", "isotope": "45Sc", "quadrupole_coupling_size_MHz": 7.56, "highest_NQR_line_MHz": 1.62}, "Hf1": {"Vzz_1e21_V_per_m2": 7.22, "asymmetry": 0.38, "isotope": "177Hf", "quadrupole_coupling_size_MHz": 589, "highest_NQR_line_MHz": 124}, "Hf2": {"Vzz_1e21_V_per_m2": 5.02, "asymmetry": 0.37, "isotope": "177Hf", "quadrupole_coupling_size_MHz": 409, "highest_NQR_line_MHz": 86.4}, "Hf3": {"Vzz_1e21_V_per_m2": -9.3, "asymmetry": 0.51, "isotope": "177Hf", "quadrupole_coupling_size_MHz": 758, "highest_NQR_line_MHz": 158}, "Mn1": {"Vzz_1e21_V_per_m2": -1.09, "asymmetry": 0.54, "isotope": "55Mn", "quadrupole_coupling_size_MHz": 8.72, "highest_NQR_line_MHz": 2.49}, "Mn2": {"Vzz_1e21_V_per_m2": 2.09, "asymmetry": 0.79, "isotope": "55Mn", "quadrupole_coupling_size_MHz": 16.7, "highest_NQR_line_MHz": 4.56}, "Mn3": {"Vzz_1e21_V_per_m2": 1.65, "asymmetry": 0.6, "isotope": "55Mn", "quadrupole_coupling_size_MHz": 13.2, "highest_NQR_line_MHz": 3.73}, "Mn4": {"Vzz_1e21_V_per_m2": -2.79, "asymmetry": 0.67, "isotope": "55Mn", "quadrupole_coupling_size_MHz": 22.3, "highest_NQR_line_MHz": 6.23}, "Mn5": {"Vzz_1e21_V_per_m2": -0.88, "asymmetry": 0.75, "isotope": "55Mn", "quadrupole_coupling_size_MHz": 7.05, "highest_NQR_line_MHz": 1.94}, "Mn6": {"Vzz_1e21_V_per_m2": -1.06, "asymmetry": 0.85, "isotope": "55Mn", "quadrupole_coupling_size_MHz": 8.47, "highest_NQR_line_MHz": 2.29}}}, "ground_state": {"method": "r²SCAN", "program": "dft", "energy_above_hull_meV_per_atom": 36, "magnetic_order": "ferrimagnetic", "kind_of_order_is_decided_in_this_method": false}, "notes_on_the_results": {"notes": ["At Hf1, Hf2, Hf3, Mn1, Mn2, Mn3, Mn4, Mn5 and Mn6, a coarser mesh of k-points may change the gradient by up to a quarter, or by 0.04 × 10²¹ V/m² where it is small.", "Where the asymmetry is near 1, Vzz's sign and axis say little.", "The remaining notes are on the crystal's structure and ground state.", "The crystal's relaxation began in space group R3m with 12 atoms in the primitive cell, and didn't keep that symmetry.", "The magnetic order is undecided, since the lowest states are too close to rank with confidence."]}, "run_times": {"this_property": ["r²SCAN single point with electric field gradients, 2 runs (12 atoms, spin-polarised): 2.4 min (500 k-points) and 4.5 min (1,014 k-points) on 16 vCPUs (AMD EPYC)."]}}